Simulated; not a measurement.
{"title": "Co-reactant's ligand exchange, on β-Si₃N₄(0001) with 6.0 NH₂ and 6.0 NH per nm²: first SiH₂I₂ binds at N–H and loses I as HI; and in this step NH₃ replaces the grafted group's I with NH₂, releasing HI, helped by one NH₃ from the gas, which leaves bound to the hydrogen halide", "sort": "co-reactant's ligand exchange", "process": "Steps of this sort occur in a co-reactant's half-cycle of atomic layer deposition. These molecules and this surface are one of many combinations that were calculated for comparison, and need not be a working process.", "equation": "N–SiH₂I* + NH₃ + NH₃ → N–SiH₂(NH₂)* + NH₃·HI", "notation": "A star marks what is bound to the surface. The atoms before a grafted atom count the surface's hydrogens that its ligands have taken, and it may be bonded to more. Energies from the gas include the helping molecule's own adsorption.", "surface": "β-Si₃N₄(0001) with 6.0 NH₂ and 6.0 NH per nm², carrying the product of N–H* + SiH₂I₂ → N–SiH₂I* + HI. Its Si atom is bonded to one NH of the face's own", "molecules": ["SiH₂I₂, diiodosilane", "NH₃, ammonia"], "series": [{"series": "on β-Si₃N₄(0001) with 6.0 NH₂ and 6.0 NH per nm²: first SiH₂L₂ binds at N–H and loses L as HL; and in this step NH₃ replaces the grafted group's L with NH₂, releasing HL, helped by one NH₃ from the gas, which leaves bound to the hydrogen halide", "what_changes": "the ligand L", "here": "I"}, {"series": "on β-Si₃N₄(0001) with 6.0 NH₂ and 6.0 NH per nm²: first SiH₂I₂ binds at N–H and loses I as HI; and in this step NH₃ replaces the grafted group's I with NH₂, releasing HI, with or without a helper, whose own adsorption counts in energies from the gas", "what_changes": "the helping molecule", "here": "one NH₃ from the gas, which leaves bound to the hydrogen halide"}], "method": {"slab": "The slab was cut from the bulk crystal, with five atomic planes. Its lowest layers are held at the bulk's places, and their cut bonds are capped with H. Its top was annealed with the learned potential PET-MAD-S 1.6, and r²SCAN+rVV10 then chose among several forms. The cell has r²SCAN+rVV10's own lattice constants. The crystal's own narrow channels run straight through the slab, to its held back. For this record DFT relaxed all but the 60 held atoms of the slab's 162 (Si₄₆N₆₉H₄₆I), in a periodic cell of 13.16 by 13.16 Å at 120° (1.50 nm²) that is 27.5 Å high. Any DFT that went into making the slab beforehand, as for its lattice constants, was done in our DFT code, another plane-wave PAW code.", "dft": "Plane-wave PAW DFT in VASP 6.6.1, with a cutoff of 500 eV, the Γ point alone, Gaussian smearing of 0.01 eV and a dipole correction. Each gas is one molecule in a box, at the same cutoff. The PAW datasets are VASP's H_GW, I, N_GW_new and Si, whose projectors are applied in real space on slabs. Structures were converged on r²SCAN+rVV10's own forces, to 0.03 eV/Å unless a doubt says otherwise, by our optimiser, in which a learned potential only chooses the next point. Each energy is then a single point from a fresh start, with its total moment held at a whole number. Where a closed shell on a slab had orbitals that polarise easily, or a narrow gap, a start with opposed moments was tried too, and a triplet if that won, if the gap was narrow or, in r²SCAN+rVV10, if one atom had filled and empty levels close together. A molecule with a small gap was tried at other total moments. Other methods began from r²SCAN+rVV10's moments, and on a slab kept an open shell's total. The lowest state is given, and that search can miss a lower one. The values in HSE06-D3(BJ), rev-vdW-DF2 and RPBE are such single points on r²SCAN+rVV10's structures, and not those methods' own minima or saddles. RPBE has no dispersion term, so can put a state that dispersion binds, as it does a large adsorbed molecule, far too high. Short launches in RPBE start each run, seed its spins, and print the charges of r²SCAN+rVV10's orbitals, which they then hold still. Their energies and forces, of which VASP can warn, aren't used.", "search": "Paths were searched with the potential PET-MAD (PET-MAD-S 1.6, learned from r²SCAN without spin), with D3(BJ) added. From 1 choice of reacting atoms it relaxed 224 poses with the bonds half made, tried to climb from 38 of them to saddles, and drove the bonds from 20 other starts, and found 43 paths, repeats included. A second learned potential made 184 further searches for saddles and relaxed 200 poses of the adsorbed gas. 8 of the lowest paths were then tried in DFT. The record gives one that runs downhill from the gas if there is one, and otherwise the lowest, preferring those without side reactions. Each saddle has a negative curvature in DFT, and was followed down on both sides. A lower path, or another reaction altogether, may exist. Any barrier between the gas and the path's start wasn't searched for in DFT.", "clusters": "A value “on a cluster” is the slab's in HSE06-D3(BJ), plus the named method's less HSE06-D3(BJ)'s on H10IN3Si, which is cut from each structure around the reacting atoms, with H on its 1 cut bonds. A gas is its own cluster. Those runs are PySCF's, all-electron and scalar-relativistic (X2C), with density fitting and no counterpoise correction. The functionals are in x2c-TZVPPall with added diffuse functions, and the VV10 and rVV10 terms are evaluated on densities that were converged without them. CCSD(T) is on restricted Hartree–Fock orbitals in x2c-TZVPPall, with a frozen core, and without the empty natural orbitals that MP2 and HSE06 hardly fill. MP2 adds those orbitals and the step to x2c-QZVPPall with diffuse functions, without extrapolating. Whatever the cluster leaves out, such as most of a molecule's binding by dispersion, stays the hybrid's. As a test of the cut, the change from r²SCAN+rVV10 to HSE06-D3(BJ) in the barrier differs by 0.00 eV between cluster and slab, or 1% of that value. In six other cases, ωB97M-V's values on a cluster lay a mean 0.07 eV (6%) from its values on the whole slab in our DFT code, mostly binding more, and 0.19 eV (25%) for one adsorption.", "zero_point_terms": "They are harmonic, from the vibrations of 14 atoms at and around the reacting bonds, with all the others held. Each is for r²SCAN+rVV10's own states, and needn't suit a method whose value is between others. DFT's are from central differences of 0.03 Å, which soften the turning of an X–H, so that a free H₂'s or HF's reads up to about 200i cm⁻¹. "}, "known_errors": ["This sort of step missed our check against measurements. Against 4 measured apparent activation energies, of silanes with silica's OH and of water with Al–CH₃, with zero-point terms added, r²SCAN+rVV10 was off by 0.27 eV on average (31% of their mean size), and too low in 2. On the same structures the error was 0.26 eV (30%) in HSE06-D3(BJ), 0.28 eV (33%) in rev-vdW-DF2, 0.48 eV (56%) in RPBE. Of 5 differences over 0.3 eV between those cases, r²SCAN+rVV10 had the right sign in 3, and was off by 0.45 eV (55%) on average. One reference was measured in supercritical CO₂, and one is our slope through two measured rates. No barrier of a metal precursor, or on a nitride, was checked. As a rough test of energies, one molecule's ligand exchanges in r²SCAN+rVV10 released this share of a whole cycle's measured heat, which includes the film's condensation: 72% for Al₂O₃. These checks, and any counts of repeated searches, are from calculations in our DFT code, another code. On our DFT code's structures for 81 cases, VASP's barriers and energies differed from that code's by a mean 0.016 eV in r²SCAN+rVV10 (1.4% of their mean size), by 0.009 eV or less in HSE06-D3(BJ) and RPBE (under 1%), and by 0.031 eV in rev-vdW-DF2 (3%). In the 38 quickest of 64 cases that were repeated whole, r²SCAN+rVV10's values differed by a median 0.013 eV (1%). But three of those searches ended with another path or site, and had values up to fourfold, or 1.5 eV, apart.", "In 97 random steps of this kind, searched with one potential, a second search with twice the tries found a path more than 0.1 eV lower, or one with no barrier, in 16, where barriers averaged 0.9 eV. Three slower ones hadn't ended, and neither search can find a mechanism that wasn't among its routes.", "In our DFT code, a finer k-mesh moved barriers and reaction energies by under 0.01 eV on average (under 1%), and by 0.17 eV at most.", "Energies are electronic ones, extrapolated to no smearing, with no zero-point, thermal or entropy terms and no spin–orbit coupling. They hold for this slab and coverage, and the slab's size wasn't varied for this case."], "reacting_bonds": {"site_and_mechanism": "at the grafted Si, with NH₃ taking the proton", "bonds_to_form": ["Si159–N163"], "bonds_to_break": ["N163–H164", "Si159–I162"], "pairs_that_the_search_drew_together": ["H164–N167", "H164–I162"]}, "outcome": "Two saddles were found on the path. The path's largest rise is from the path's end to the products apart.", "values": [{"quantity": "barrier", "definition": "The energy of saddle 1 less that of the adsorbed complex. It's the path's largest rise from a minimum to a later saddle. The path itself starts 0.08 eV above the latter, and no barrier between those two was calculated.", "eV": {"r²SCAN+rVV10": 0.21, "CCSD(T) on a cluster": 0.4, "HSE06-D3(BJ)": 0.26, "rev-vdW-DF2": 0.27, "RPBE": 0.53, "ωB97M-V on a cluster": 0.3}, "agreement": "The slab's 3 methods with dispersion span 0.06 eV, or 29% of r²SCAN+rVV10's value.", "zero_point_term_to_add_eV": {"r²SCAN+rVV10": 0.11}}, {"quantity": "saddle's energy from the gas", "definition": "The energy of saddle 1 less that of the reactants apart. It's negative where the saddle lies below the gas's level.", "eV": {"r²SCAN+rVV10": -0.49, "CCSD(T) on a cluster": -0.27, "HSE06-D3(BJ)": -0.43, "rev-vdW-DF2": -0.38, "RPBE": 0.37, "ωB97M-V on a cluster": -0.37}, "agreement": "The slab's 3 methods with dispersion agree on the sign, and span 0.11 eV, or 22% of r²SCAN+rVV10's value. RPBE, without dispersion, has the opposite sign to r²SCAN+rVV10.", "zero_point_term_to_add_eV": {"r²SCAN+rVV10": 0.22}}, {"quantity": "reverse barrier", "definition": "The energy of saddle 1 less that of the path's end. It's the largest such rise on the way back from the path's end.", "eV": {"r²SCAN+rVV10": 0.77, "CCSD(T) on a cluster": 0.81, "HSE06-D3(BJ)": 0.8, "rev-vdW-DF2": 0.7, "RPBE": 0.68, "ωB97M-V on a cluster": 0.81}, "agreement": "The slab's 3 methods with dispersion span 0.10 eV, or 13% of r²SCAN+rVV10's value.", "zero_point_term_to_add_eV": {"r²SCAN+rVV10": 0.04}}, {"quantity": "largest rise", "definition": "Each method's own largest rise from one state to a later one, between the reactants and the products, among the states that it calculated. In r²SCAN+rVV10 it's from the path's end to the products apart.", "eV": {"r²SCAN+rVV10": 1.26, "CCSD(T) on a cluster": 1.37, "HSE06-D3(BJ)": 1.37, "rev-vdW-DF2": 1.17, "RPBE": 0.56, "ωB97M-V on a cluster": 1.4}, "agreement": "The slab's 3 methods with dispersion span 0.20 eV, or 16% of r²SCAN+rVV10's value.", "zero_point_term_to_add_eV": {"r²SCAN+rVV10": -0.12}}, {"quantity": "adsorption energy", "definition": "The energy of the adsorbed complex less that of the reactants apart. It's negative where the gas binds, before it reacts. Only places near the reacting sites were searched.", "eV": {"r²SCAN+rVV10": -0.7, "CCSD(T) on a cluster": -0.66, "HSE06-D3(BJ)": -0.7, "rev-vdW-DF2": -0.65, "RPBE": -0.16, "ωB97M-V on a cluster": -0.67}, "agreement": "The slab's 3 methods with dispersion agree on the sign, and span 0.05 eV, or 7% of r²SCAN+rVV10's value. RPBE, without dispersion, has the same sign as r²SCAN+rVV10.", "zero_point_term_to_add_eV": {"r²SCAN+rVV10": 0.12}}, {"quantity": "reaction energy", "definition": "The energy of the products apart less that of the reactants apart. It's negative where the step releases energy. The surface after was relaxed from this path's end, and may not be in its lowest form.", "eV": {"r²SCAN+rVV10": 0.0, "CCSD(T) on a cluster": 0.29, "HSE06-D3(BJ)": 0.14, "rev-vdW-DF2": 0.09, "RPBE": 0.24, "ωB97M-V on a cluster": 0.22}, "agreement": "The slab's 3 methods with dispersion span 0.14 eV.", "zero_point_term_to_add_eV": {"r²SCAN+rVV10": 0.06}}, {"quantity": "reaction energy before anything leaves", "definition": "The energy of the path's end less that of the reactants apart.", "eV": {"r²SCAN+rVV10": -1.26, "CCSD(T) on a cluster": -1.08, "HSE06-D3(BJ)": -1.23, "rev-vdW-DF2": -1.08, "RPBE": -0.32, "ωB97M-V on a cluster": -1.19}, "agreement": "The slab's 3 methods with dispersion agree on the sign, and span 0.18 eV, or 14% of r²SCAN+rVV10's value. RPBE, without dispersion, has the same sign as r²SCAN+rVV10.", "zero_point_term_to_add_eV": {"r²SCAN+rVV10": 0.19}}, {"quantity": "desorption energy of what leaves", "definition": "The energy of the products apart less that of the path's end. It includes the surface's relaxation afterwards, and no barrier to it was searched for.", "eV": {"r²SCAN+rVV10": 1.26, "CCSD(T) on a cluster": 1.37, "HSE06-D3(BJ)": 1.37, "rev-vdW-DF2": 1.17, "RPBE": 0.56, "ωB97M-V on a cluster": 1.4}, "agreement": "The slab's 3 methods with dispersion agree on the sign, and span 0.20 eV, or 16% of r²SCAN+rVV10's value. RPBE, without dispersion, has the same sign as r²SCAN+rVV10.", "zero_point_term_to_add_eV": {"r²SCAN+rVV10": -0.12}}], "rate_constants": {"about": "log₁₀ of rates in s⁻¹ over one saddle at one site, by harmonic transition-state theory. Each takes its method's energies, and r²SCAN+rVV10's quantum vibrations of the atoms that the zero-point terms cover, with those under 50 cm⁻¹ raised to that. The spread is that of the methods with dispersion. It isn't the whole error, since tunnelling, other paths, anharmonic motion and the other atoms' entropy are left out. None is given where a barrier is too low for the theory, or from a molecule that the method binds by under 3kT. They haven't been checked against measurements, and aren't rates of growth or etching.", "tables": [{"of": "From the adsorbed complex over saddle 1. The molecule can desorb instead, so this doesn't rank gases by how readily they react. The products lie above this saddle, so the whole step can be far slower.", "rates": [{"celsius": 100, "log10_per_second": {"r²SCAN+rVV10": 5.9, "CCSD(T) on a cluster": 3.4, "HSE06-D3(BJ)": 5.2, "rev-vdW-DF2": 5.1, "RPBE": null, "ωB97M-V on a cluster": 4.8}, "spread_in_decades": 2.5}, {"celsius": 200, "log10_per_second": {"r²SCAN+rVV10": 6.6, "CCSD(T) on a cluster": 4.6, "HSE06-D3(BJ)": 6.0, "rev-vdW-DF2": 6.0, "RPBE": null, "ωB97M-V on a cluster": 5.7}, "spread_in_decades": 2.0}, {"celsius": 300, "log10_per_second": {"r²SCAN+rVV10": 7.0, "CCSD(T) on a cluster": 5.4, "HSE06-D3(BJ)": 6.5, "rev-vdW-DF2": 6.5, "RPBE": null, "ωB97M-V on a cluster": 6.3}, "spread_in_decades": 1.6}, {"celsius": 400, "log10_per_second": {"r²SCAN+rVV10": 7.3, "CCSD(T) on a cluster": 5.9, "HSE06-D3(BJ)": 6.9, "rev-vdW-DF2": 6.8, "RPBE": null, "ωB97M-V on a cluster": 6.7}, "spread_in_decades": 1.4}]}, {"of": "Backwards from the path's end over saddle 1. The molecule can desorb instead, so this doesn't rank gases by how readily they react.", "rates": [{"celsius": 100, "log10_per_second": {"r²SCAN+rVV10": 1.4, "CCSD(T) on a cluster": 0.8, "HSE06-D3(BJ)": 1.0, "rev-vdW-DF2": 2.3, "RPBE": 2.5, "ωB97M-V on a cluster": 0.8}, "spread_in_decades": 1.5}, {"celsius": 200, "log10_per_second": {"r²SCAN+rVV10": 3.7, "CCSD(T) on a cluster": 3.3, "HSE06-D3(BJ)": 3.4, "rev-vdW-DF2": 4.5, "RPBE": 4.6, "ωB97M-V on a cluster": 3.3}, "spread_in_decades": 1.2}, {"celsius": 300, "log10_per_second": {"r²SCAN+rVV10": 5.3, "CCSD(T) on a cluster": 4.9, "HSE06-D3(BJ)": 5.0, "rev-vdW-DF2": 5.9, "RPBE": 6.0, "ωB97M-V on a cluster": 4.9}, "spread_in_decades": 1.0}, {"celsius": 400, "log10_per_second": {"r²SCAN+rVV10": 6.4, "CCSD(T) on a cluster": 6.0, "HSE06-D3(BJ)": 6.1, "rev-vdW-DF2": 6.9, "RPBE": 7.0, "ωB97M-V on a cluster": 6.0}, "spread_in_decades": 0.9}]}]}, "notes": ["A separate search over sites and conformers found no product of this equation alone that lies more than 0.05 eV below this path's.", "HSE06-D3(BJ)'s exact exchange is on VASP's coarser grid (PRECFOCK = Fast). "], "states": {"about": "All of these are r²SCAN+rVV10's, unless a key names another method. An atom's number is its place in the cell, and a bonded neighbour is any atom within about 1.3 times the sum of the covalent radii, which at a saddle can be a mere contact. Energies count from the surface before the step, with any arriving gas far away. An imaginary wavenumber is from DFT's curvature along a direction that the optimiser's model gave, so its size is roughly a lower limit. Stiff vibrations are the harmonic ones above 1300 cm⁻¹, of the atoms around the reacting bonds alone. A slab's gap and edges are those of the whole thin slab at its k-points, surface states and underside included, so they aren't the material's own. Where a molecule has no bound empty level, its LUMO is a state of its box. The dipole is the whole cell's, and is positive where its positive end is on top. Bader's charges are from VASP's smooth valence density, in basins that critic2 found, and in tests lay up to 0.23 e from those of our DFT code (about 6% of Si's, and 10% of H's). ", "in_order": [{"state": "the surface before the step", "is": "a minimum", "lengths_Å": {"Si159–I162": 2.5}, "stiff_vibrations_per_cm": [2228, 2238, 3247], "bonded_neighbours_Å": {"Si159": "H160 1.48, H161 1.48, N134 1.68, I162 2.50", "I162": "Si159 2.50"}, "bader_charges_e": {"Si159": 2.63, "I162": -0.62}, "gap_eV": {"r²SCAN+rVV10": 3.86, "HSE06-D3(BJ)": 4.44}, "band_edges_from_the_vacuum_eV": {"r²SCAN+rVV10": {"highest_filled": -4.8, "lowest_empty": -0.94}, "HSE06-D3(BJ)": {"highest_filled": -5.42, "lowest_empty": -0.97}}, "dipole_e_Å": 0.29}, {"state": "the first arriving gas", "is": "a molecule of NH₃", "lengths_Å": {"N163–H164": 1.01}, "stiff_vibrations_per_cm": [1663, 1665, 3449, 3570, 3574], "bonded_neighbours_Å": {"N163": "H165 1.01, H164 1.01, H166 1.01", "H164": "N163 1.01"}, "bader_charges_e": {"N163": -1.23, "H164": 0.41}, "homo_lumo_gap_eV": {"r²SCAN+rVV10": 6.21, "HSE06-D3(BJ)": 6.75}}, {"state": "the second arriving gas", "is": "a molecule of NH₃", "stiff_vibrations_per_cm": [1663, 1665, 3449, 3570, 3574], "bonded_neighbours_Å": {"N167": "H169 1.01, H168 1.01, H170 1.01"}, "bader_charges_e": {"N167": -1.23}, "homo_lumo_gap_eV": {"r²SCAN+rVV10": 6.21, "HSE06-D3(BJ)": 6.75}}, {"state": "the adsorbed complex", "is": "a minimum off the path, the lowest that was found with the gas whole, which may lie at another site", "energy_eV": -0.7, "lengths_Å": {"N163–H164": 1.02, "H164–N167": 3.61, "N163–H145": 2.2, "H170–N150": 2.39}, "bonded_neighbours_Å": {"H145": "N141 1.02", "N150": "H156 1.01, H153 1.02, Si91 1.73", "N163": "H166 1.02, H164 1.02, H165 1.02", "H164": "N163 1.02", "N167": "H169 1.01, H168 1.02, H170 1.02", "H170": "N167 1.02"}, "bader_charges_e": {"H145": 0.48, "N150": -1.67, "N163": -1.3, "H164": 0.42, "N167": -1.28, "H170": 0.46, "sum over the atoms from the gas": 0.01}, "gap_eV": {"r²SCAN+rVV10": 3.69, "HSE06-D3(BJ)": 4.22}, "dipole_e_Å": 0.46}, {"state": "the path's start", "is": "a minimum", "energy_eV": -0.62, "lengths_Å": {"Si159–N163": 2.09, "N163–H164": 1.04, "Si159–I162": 2.61, "H164–N167": 1.96, "H164–I162": 3.16}}, {"state": "saddle 1", "is": "a saddle", "energy_eV": -0.49, "lengths_Å": {"Si159–N163": 1.91, "N163–H164": 1.07, "Si159–I162": 3.04, "H164–N167": 1.77, "H164–I162": 3.08}, "angles_deg": {"H164–N163–Si159": 118, "I162–Si159–N163": 77}, "bonded_neighbours_Å": {"Si159": "H160 1.48, H161 1.51, N134 1.70, N163 1.91, I162 3.04", "I162": "Si159 3.04", "N163": "H165 1.02, H166 1.02, H164 1.07, Si159 1.91", "H164": "N163 1.07", "N167": "H168 1.02, H169 1.02, H170 1.03"}, "bader_charges_e": {"Si159": 2.75, "I162": -0.69, "N163": -1.52, "H164": 0.56, "N167": -1.31}, "gap_eV": {"r²SCAN+rVV10": 3.74, "HSE06-D3(BJ)": 4.25}, "dipole_e_Å": 0.19}, {"state": "intermediate 1", "is": "a minimum", "energy_eV": -1.13, "lengths_Å": {"Si159–N163": 1.83, "N163–H164": 1.09, "Si159–I162": 4.8, "H164–N167": 1.68, "H164–I162": 3.68}, "bonded_neighbours_Å": {"Si159": "H160 1.48, H161 1.48, N134 1.67, N163 1.83", "I162": "none", "N163": "H166 1.02, H165 1.06, H164 1.09, Si159 1.83", "H164": "N163 1.09", "N167": "H168 1.01, H169 1.02, H170 1.03"}, "bader_charges_e": {"Si159": 2.85, "I162": -0.78, "N163": -1.6, "H164": 0.56, "N167": -1.32}, "gap_eV": {"r²SCAN+rVV10": 3.85, "HSE06-D3(BJ)": 4.22}, "dipole_e_Å": 0.28}, {"state": "saddle 2", "is": "a saddle", "energy_eV": -1.09, "lengths_Å": {"Si159–N163": 1.8, "N163–H164": 1.26, "Si159–I162": 4.94, "H164–N167": 1.35, "H164–I162": 3.59}, "angles_deg": {"H164–N163–Si159": 118, "I162–Si159–N163": 32}, "imaginary_wavenumber_per_cm": 678, "bonded_neighbours_Å": {"Si159": "H160 1.48, H161 1.48, N134 1.68, N163 1.80", "I162": "none", "N163": "H166 1.02, H165 1.04, H164 1.26, Si159 1.80", "H164": "N163 1.26, N167 1.35", "N167": "H168 1.01, H169 1.02, H170 1.05, H164 1.35"}, "bader_charges_e": {"Si159": 2.86, "I162": -0.77, "N163": -1.6, "H164": 0.53, "N167": -1.32}, "gap_eV": {"r²SCAN+rVV10": 3.79, "HSE06-D3(BJ)": 4.22}, "dipole_e_Å": 0.48}, {"state": "the path's end", "is": "a minimum", "energy_eV": -1.26, "lengths_Å": {"Si159–N163": 1.75, "N163–H164": 1.84, "Si159–I162": 5.08, "H164–N167": 1.05, "H164–I162": 3.57}, "bonded_neighbours_Å": {"Si159": "H160 1.49, H161 1.49, N134 1.70, N163 1.75", "I162": "none", "N163": "H166 1.02, H165 1.03, Si159 1.75", "H164": "N167 1.05", "N167": "H168 1.01, H169 1.03, H164 1.05, H170 1.12"}, "bader_charges_e": {"Si159": 2.87, "I162": -0.78, "N163": -1.66, "H164": 0.55, "N167": -1.33}, "gap_eV": {"r²SCAN+rVV10": 3.83, "HSE06-D3(BJ)": 4.27}, "dipole_e_Å": 0.35}, {"state": "the surface after the step", "is": "a minimum", "lengths_Å": {"Si159–N163": 1.72}, "stiff_vibrations_per_cm": [1570, 2153, 2201, 3372, 3469, 3600], "bonded_neighbours_Å": {"Si159": "H161 1.49, H160 1.49, N134 1.71, N163 1.72", "N163": "H166 1.01, H165 1.01, Si159 1.72"}, "bader_charges_e": {"Si159": 2.88, "N163": -1.69}, "gap_eV": {"r²SCAN+rVV10": 3.87, "HSE06-D3(BJ)": 4.29}, "band_edges_from_the_vacuum_eV": {"r²SCAN+rVV10": {"highest_filled": -4.43, "lowest_empty": -0.57}, "HSE06-D3(BJ)": {"highest_filled": -5.05, "lowest_empty": -0.75}}, "dipole_e_Å": 0.59}, {"state": "the leaving gas", "is": "a molecule of NH₄I", "lengths_Å": {"H164–N167": 1.21, "H164–I162": 1.98}, "stiff_vibrations_per_cm": [1321, 1322, 1647, 1650, 3431, 3563, 3566], "bonded_neighbours_Å": {"I162": "H164 1.98", "H164": "N167 1.21, I162 1.98", "N167": "H168 1.02, H169 1.02, H170 1.02, H164 1.21"}, "bader_charges_e": {"I162": -0.67, "H164": 0.42, "N167": -1.21}, "homo_lumo_gap_eV": {"r²SCAN+rVV10": 3.99, "HSE06-D3(BJ)": 4.06}}]}, "structures": {"about": "Positions in Å of the reacting groups and the atoms that hold them, with the vacuum along +z. The slab is periodic in its plane, so two bonded atoms may be printed a cell apart. The minima and saddles are r²SCAN+rVV10's.", "the path's start": "N134 1.98 8.93 14.44; Si159 2.18 9.42 16.07; H160 2.36 10.89 15.84; H161 3.46 9.16 16.80; I162 0.20 10.03 17.65; N163 1.76 7.45 16.63; H164 0.77 7.13 16.55; H165 2.00 7.36 17.61; H166 2.37 6.82 16.11; N167 -1.12 6.68 16.79; H168 -1.55 5.76 16.80; H169 -1.35 7.14 17.66; H170 -1.57 7.22 16.05", "saddle 1": "N134 1.97 8.92 14.42; Si159 2.31 9.43 16.01; H160 2.32 10.91 16.00; H161 3.72 9.15 16.47; I162 -0.15 10.35 17.53; N163 1.74 7.85 16.92; H164 0.74 7.51 16.77; H165 1.82 8.01 17.93; H166 2.39 7.10 16.68; N167 -0.93 6.92 16.81; H168 -1.24 5.95 16.86; H169 -1.27 7.41 17.63; H170 -1.40 7.36 16.01", "saddle 2": "N134 1.93 8.89 14.42; Si159 2.28 9.26 16.02; H160 3.02 10.53 16.17; H161 3.01 8.15 16.69; I162 -2.16 11.31 16.66; N163 0.80 9.42 17.03; H164 -0.02 8.45 17.02; H165 0.16 10.19 16.76; H166 1.03 9.59 18.01; N167 -1.05 7.59 17.00; H168 -0.83 6.61 17.16; H169 -1.72 7.89 17.70; H170 -1.51 7.71 16.06", "the path's end": "N134 1.93 8.89 14.42; Si159 2.32 9.21 16.05; H160 3.12 10.46 16.12; H161 3.12 8.09 16.61; I162 -2.26 11.28 16.76; N163 0.92 9.30 17.09; H164 -0.53 8.17 17.03; H165 0.28 10.08 16.92; H166 1.17 9.34 18.08; N167 -1.53 7.84 16.95; H168 -1.66 6.91 17.35; H169 -2.10 8.55 17.43; H170 -1.81 7.93 15.87"}, "run_times": ["search for the lowest product with the learned potential PET-MAD and D3(BJ), 2 runs (164 to 170 atoms): 480 to 654 s each on 16 vCPUs (AMD EPYC, Intel Xeon).", "first guesses at the step's saddles with the learned potential PET-MAD and D3(BJ), 2 runs (164 to 170 atoms): 492 to 903 s each on 16 vCPUs (AMD EPYC, Intel Xeon).", "relaxations with a learned potential, and not DFT, 3 runs (162 to 170 atoms): 51 to 58 s each on one shared H100.", "checks of the proposed structures with the learned potential PET-MAD and D3(BJ), 3 runs (164 to 170 atoms): 40 to 513 s each on 8 vCPUs (AMD EPYC).", "search for the step's paths with the learned potential PET-MAD and D3(BJ) (170 atoms): 8,838 s on 16 vCPUs (AMD EPYC).", "searches for saddles and their ends with a learned potential, and not DFT, 3 runs (170 atoms): 17 to 216 s each on one shared H100.", "single points of a molecule or a capped cluster in HSE06-D3(BJ), ωB97M-V, r²SCAN+rVV10, in a triple-zeta basis, in PySCF, 9 runs (4 to 15 atoms): 7 to 85 s each on 8 vCPUs (AMD EPYC, Intel Xeon).", "CCSD(T) of a molecule or a capped cluster in a triple-zeta basis, with MP2 in a quadruple-zeta one, in PySCF, 9 runs (4 to 15 atoms): 7 to 225 s each on 8 vCPUs (AMD EPYC, Intel Xeon)."]}